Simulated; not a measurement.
{"formula": "SrCaSn4", "space_group": "F-43m", "property": "optical response and colour of a metal", "method": {"name": "r²SCAN", "program": "dft", "known_error": "In our tests on 21 metals, its reflectance near 633 nm missed the measured one by 4 percentage points in the median, but by 19 to 28 in copper, TiN and AuAl₂, and in an earlier test by 38 in VN."}, "notes": ["The spectrum is that of independent particles, without local fields or spin–orbit coupling. The free electrons' damping isn't calculated, but taken as 0.1 eV. The transitions between bands are smeared by 0.1 eV, and their lifetimes, which would smooth peaks and dips, are left out.", "A reflectance is a flat surface's at normal incidence, and the colour is that of its mirror reflection in daylight. They and ε are means over polarisations. The film is free-standing and has that mean ε, and the sunlight is AM1.5G. The sphere is far smaller than the wavelength, and a value for a range is a mean over photon energy. The dip is the lowest clear local minimum from 390 to 750 nm, and its place is only rough.", "The lowest plasmon is taken as the first energy at which ε₁ rises through zero with an ε₂ under 2, or under 5 if that zero is sharp. The strongest peak of energy loss can lie far higher. Over 8 eV ε₁ often grazes zero, so the plasmon can be many eV wide, and another zero could have counted. Its energy hasn't been tested against measurement."], "structure": {"cell": {"a": 8.916}, "sites": [["Sr", "4a", 0, 0, 0], ["Ca", "4c", 0.25, 0.25, 0.25], ["Sn", "16e", 0.6262, 0.6262, 0.6262]], "relaxed_in": "r²SCAN", "starting_structure": "a calculated one from the Alexandria database"}, "values": {"unscreened_plasma_energy_of_free_electrons_eV": 3.86, "lowest_plasmon_eV": 12.25, "interband_onset_eV": null, "reflectance_percent": {"450 nm": 52, "550 nm": 69, "633 nm": 79, "650 nm": 81}, "permittivity_at_633_nm": {"ε1": -14, "ε2": 7.7}, "dip_in_reflectance": {"wavelength_nm": 420, "reflectance_percent": 50}, "interband_ε2": {"0.5 eV": 209, "0.75 eV": 51, "1 eV": 20, "1.25 eV": 12, "1.5 eV": 9.3, "2 eV": 7.5, "3 eV": 10, "5 eV": 5.0}, "plasmonic_quality_−ε1/ε2_at_633_nm": 1.8, "colour_CIELAB": {"L*": 87, "a*": 3, "b*": 15, "C*": 15}, "sunlight_absorbed_by_an_opaque_piece_percent": 21, "daylight_through_a_10_nm_film_percent": 41, "absorption_of_a_small_sphere_in_water_um2_per_um3": {"400 to 700 nm": 24, "700 to 1350 nm": 1.7}, "mean_interband_ε2_from_800_to_2500_nm": 40}, "ground_state": {"method": "r²SCAN", "program": "dft", "energy_above_hull_meV_per_atom": 175, "magnetic_order": "none"}, "notes_on_the_results": {"notes": ["With the transitions between bands, the lowest plasmon lies at 12.25 eV, where the mean ε₁ rises through zero and ε₂, with the free electrons' part, is 0.13.", "Up to 8 eV, the mean ε₂ of the transitions between bands has a local peak of 12 at 3.7 eV. It is already over 1 at 0.3 eV, the lowest energy that is looked at, so no onset is given. A clear window, in which it stays under 1 just above the plasmon, is looked for only where the plasmon lies under 5 eV.", "Between 0.5 and 5 eV, a small sphere of it in water absorbs with its most prominent peak at 3.44 eV, where its cross-section for each volume is 39 μm² per μm³ and ε is −3.6 + 9.5i. By 5 eV that cross-section has risen further, to 97. The sphere's plasmon needs ε₁ near −3.5 and a small ε₂."]}, "run_times": {"this_property": ["r²SCAN single point with independent-particle optics (6 atoms, 7×7×7 k-mesh, 97 bands, k·p interpolation between the k-points): 40 s on 4 vCPUs (AMD EPYC)."]}}